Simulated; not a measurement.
{"formula": "CuMoO4", "space_group": "P-1", "property": "phonon spectrum", "method": {"name": "harmonic phonons by finite displacements in r²SCAN", "program": "The DFT code for the forces and phonopy 4.13 for the interpolation, with our own scripts for the force constants and sums", "known_error": "In our tests of r²SCAN on magnetic insulators, mostly with a U, the highest optical frequency at Γ, without any longitudinal shift, was typically 1% from the measured one and at worst 35% (17 crystals), and the entropy, which lacks the spins' part, up to 22% too low (4)."}, "notes": ["The force constants are from frozen waves at 8 distinct wavevectors, on a superlattice that is at least 9 Å across.", "The LO–TO splitting is from Born charges and ε∞ found by perturbation theory with PBEsol+U, on the crystal as relaxed in PBEsol+U, so the longitudinal modes and the highest frequency are less sure than the rest.", "The optical frequencies at Γ are without the shift of the longitudinal modes.", "On a superlattice under 10 Å across the displacements may be off by 5% or more, since it has few of the long waves on which they rest.", "The sums over the modes are given whether or not the crystal survives to each temperature, and leave out anharmonicity, thermal expansion and the spins' part.", "An instability between the calculated wavevectors could be missed, as could a weak one to a uniform strain.", "The Debye temperature is that of a Debye spectrum with the same mean frequency, and can lie far from the usual one, which rests on the sound waves.", "The dispersion's lines are in the reciprocal axes of the conventional cell, and run from Γ up to the wave that doubles the primitive cell. A point with * is interpolated, which is least sure for the lowest branches, and can make a real mode imaginary. At ζ = 0 the longitudinal modes have their shift for that direction. On a superlattice under 10 Å across, a low mode with * can be off by half or more, as one was in our test of HfVGe.", "Wavevectors q are in the reciprocal axes of the conventional cell.", "The remaining notes are on the crystal's structure and ground state.", "A non-collinear magnetic order, of which none was calculated, may be lower.", "r²SCAN can choose the wrong magnetic order, or give one to a crystal that really has none."], "caution": "The crystal's structure or ground state is in some doubt; see the notes after the results.", "values": {"has_imaginary_modes": false, "highest_frequency_cm-1": 926, "optical_frequencies_at_gamma_cm-1": [106, 117, 145, 160, 177, 182, 207, 214, 228, 248, 280, 283, 308, 310, 320, 334, 359, 359, 387, 398, 416, 437, 456, 508, 527, 549, 658, 662, 704, 763, 819, 873, 874], "highest_longitudinal_frequency_at_gamma_cm-1": 926, "frequencies_at_zone_boundary_cm-1": {"q = (1/2, 0, 0)": [67, 81, 106, 122, 147, 153, 174, 189, 202, 216, 218, 237, 243, 258, 259, 276, 290, 305, 333, 343, 370, 376, 406, 427, 446, 475, 519, 531, 561, 610, 697, 757, 793, 801, 864, 902], "q = (1/2, 0, 1/2)": [71, 91, 113, 119, 131, 145, 167, 176, 196, 203, 225, 240, 256, 263, 273, 281, 286, 302, 325, 361, 371, 392, 403, 410, 453, 465, 514, 536, 550, 659, 674, 763, 776, 799, 878, 898], "q = (0, 0, 1/2)": [72, 72, 94, 97, 118, 149, 150, 189, 204, 212, 218, 242, 253, 273, 296, 296, 300, 304, 340, 356, 378, 380, 394, 423, 424, 479, 511, 523, 609, 646, 689, 711, 815, 821, 865, 883], "q = (0, 1/2, 0)": [76, 84, 113, 121, 129, 147, 163, 187, 196, 212, 214, 240, 244, 259, 261, 285, 304, 317, 331, 333, 384, 384, 397, 413, 460, 488, 519, 528, 580, 633, 665, 721, 831, 833, 872, 884], "q = (1/2, 1/2, 1/2)": [83, 89, 97, 122, 129, 152, 154, 162, 203, 209, 216, 230, 258, 264, 269, 310, 310, 320, 331, 346, 363, 391, 409, 421, 439, 481, 522, 535, 569, 631, 674, 731, 808, 816, 856, 894], "q = (0, 1/2, 1/2)": [88, 103, 107, 108, 146, 154, 175, 187, 202, 209, 221, 226, 243, 265, 273, 288, 290, 329, 336, 357, 363, 368, 400, 437, 450, 472, 503, 524, 546, 674, 686, 718, 796, 828, 884, 886], "q = (1/2, 1/2, 0)": [92, 97, 117, 125, 127, 135, 175, 186, 203, 207, 211, 236, 253, 255, 282, 292, 304, 317, 336, 337, 354, 401, 403, 430, 440, 473, 514, 526, 538, 666, 675, 745, 799, 813, 875, 885]}, "dispersion_cm-1": {"(ζ, 0, 0)": {"ζ = 0": [0, 0, 0, 106, 125, 145, 160, 177, 182, 207, 219, 228, 251, 280, 293, 308, 310, 320, 335, 359, 362, 388, 398, 416, 437, 457, 510, 527, 575, 662, 704, 726, 785, 819, 874, 906], "ζ = 1/4*": [36, 67, 104, 107, 115, 152, 157, 184, 191, 217, 219, 223, 238, 281, 284, 295, 305, 314, 322, 349, 366, 381, 407, 425, 433, 471, 513, 529, 564, 646, 693, 743, 788, 813, 869, 904], "ζ = 1/2": [67, 81, 106, 122, 147, 153, 174, 189, 202, 216, 218, 237, 243, 258, 259, 276, 290, 305, 333, 343, 370, 376, 406, 427, 446, 475, 519, 531, 561, 610, 697, 757, 793, 801, 864, 902]}, "(0, ζ, 0)": {"ζ = 0": [0, 0, 0, 106, 117, 145, 160, 182, 184, 207, 228, 246, 248, 280, 283, 308, 320, 323, 335, 359, 359, 387, 398, 416, 437, 491, 522, 527, 588, 658, 662, 704, 819, 865, 874, 875], "ζ = 1/4*": [53, 57, 105, 110, 115, 144, 157, 171, 196, 208, 231, 240, 242, 273, 277, 295, 310, 317, 328, 358, 364, 380, 403, 420, 446, 491, 519, 528, 585, 642, 665, 714, 824, 848, 870, 885], "ζ = 1/2": [76, 84, 113, 121, 129, 147, 163, 187, 196, 212, 214, 240, 244, 259, 261, 285, 304, 317, 331, 333, 384, 384, 397, 413, 460, 488, 519, 528, 580, 633, 665, 721, 831, 833, 872, 884]}, "(0, 0, ζ)": {"ζ = 0": [0, 0, 0, 106, 127, 145, 160, 178, 182, 207, 215, 228, 258, 280, 284, 308, 311, 320, 334, 359, 385, 392, 398, 416, 437, 456, 511, 527, 612, 662, 684, 704, 819, 819, 874, 884], "ζ = 1/4*": [38, 49, 84, 103, 117, 132, 169, 177, 196, 210, 218, 236, 252, 278, 285, 304, 307, 317, 335, 358, 382, 385, 395, 420, 430, 468, 511, 525, 610, 654, 687, 708, 816, 821, 870, 884], "ζ = 1/2": [72, 72, 94, 97, 118, 149, 150, 189, 204, 212, 218, 242, 253, 273, 296, 296, 300, 304, 340, 356, 378, 380, 394, 423, 424, 479, 511, 523, 609, 646, 689, 711, 815, 821, 865, 883]}}, "density_of_states": {"bin_width_cm-1": 50, "percent_of_modes": [1, 6, 9, 8, 12, 10, 9, 7, 7, 3, 6, 2, 2, 4, 2, 2, 4, 5, 0]}, "mean_frequency_cm-1": 383, "mean_frequency_by_element_cm-1": {"Cu": 198, "Mo": 273, "O": 457}, "debye_temperature_of_the_mean_frequency_K": 734, "widest_gap_cm-1": 8, "branch_groups": [{"branches": 26, "range_cm-1": [0, 494], "kinetic_energy_percent": {"O": 57, "Cu": 23, "Mo": 20}}, {"branches": 10, "range_cm-1": [502, 926], "kinetic_energy_percent": {"O": 91}}], "zero_point_energy_meV_per_atom": 71.2, "vibrational_free_energy_meV_per_atom": {"50 K": 71, "100 K": 70, "200 K": 61, "298 K": 45, "600 K": -38, "1000 K": -203}, "vibrational_entropy_J_per_K_mol_atoms": {"50 K": 1.1, "100 K": 4.5, "200 K": 12.1, "298 K": 18.7, "600 K": 33.4, "1000 K": 45.4}, "isochoric_heat_capacity_J_per_K_mol_atoms": {"50 K": 2.6, "100 K": 7.5, "200 K": 14.6, "298 K": 18.5, "600 K": 22.8, "1000 K": 24.1}, "isochoric_specific_heat_at_298_K_J_per_g_K": 0.497, "mean_on_site_force_constant_N_per_m": {"Cu": 190, "Mo": 682, "O": 244}, "rms_displacement_along_one_axis_at_298_K_Å": {"Cu": 0.088, "Mo": 0.071, "O": 0.089}, "rms_displacement_along_one_axis_at_0_K_Å": {"Cu": 0.042, "Mo": 0.033, "O": 0.056}, "rms_displacement_by_axis_at_298_K_Å": {"Cu": {"a": 0.088, "b": 0.081, "c": 0.102}, "Mo": {"a": 0.068, "b": 0.07, "c": 0.077}, "O": {"a": 0.088, "b": 0.085, "c": 0.098}}}, "measured": ["Measured: standard entropy 148.5 J/(mol K).", "Measured: standard entropy 31.5 cal/(mol K) (298 K)."], "structure": {"cell": {"a": 4.743, "b": 4.86, "c": 5.881, "alpha": 88.53, "beta": 80.57, "gamma": 86.95}, "sites": [["Cu", "2i", 0.011, 0.2476, 0.3465], ["Mo", "2i", 0.464, 0.2565, 0.8247], ["O", "2i", 0.2337, 0.9027, 0.3795], ["O", "2i", 0.2482, 0.4317, 0.6466], ["O", "2i", 0.2807, 0.9543, 0.9085], ["O", "2i", 0.2885, 0.4261, 0.1225]], "relaxed_in": "r²SCAN", "starting_structure": "a measured one from the Crystallography Open Database"}, "ground_state": {"method": "r²SCAN", "program": "dft", "energy_above_hull_meV_per_atom": 0, "magnetic_order": "antiferromagnetic"}, "notes_on_the_results": {"notes": ["The zone's boundary is listed only where a wave doubles the cell. The softest mode there has 55% of its kinetic energy on Mo and 38% on O. O moves furthest.", "The forces are those of its calculated antiferromagnetic order at 0 K.", "The remaining notes are on the crystal's structure and ground state.", "Without a U, the gap in r²SCAN of a compound with moments on an open d shell can be several times too narrow."]}, "run_times": {"this_property": ["r²SCAN single point, 163 runs (spin-polarised): from 37 s (24 atoms, 96 k-points) to 5.0 min (48 atoms, 48 k-points) on 16 vCPUs, summing to 4.5 h.", "PBEsol+U single point, 4 runs (24 atoms, spin-polarised): from 9 s (24 k-points, light settings) to 15 s (36 k-points) on 4 vCPUs (AMD EPYC), summing to 47 s.", "PBEsol+U single point (24 atoms, 160 k-points, spin-polarised): 18 s on 16 vCPUs (AMD EPYC).", "PBEsol+U search for the lowest filling of the orbitals, 2 runs (24 atoms, 12 k-points, spin-polarised, light settings): 6 to 14 s each on 4 vCPUs (AMD EPYC).", "PBEsol+U relaxation (24 atoms, 36 k-points, spin-polarised, 11 steps): 49 s on 16 vCPUs (AMD EPYC).", "PBEsol+U single point with band energies, 2 runs (24 atoms, 160 k-points, spin-polarised): 19 s (bands at 38 k-points) and 32 s (bands at 155 k-points) on 16 vCPUs (AMD EPYC).", "PBEsol+U DFPT permittivity and Born charges with their ground state (24 atoms, 60 k-points, 144-point k-mesh for the field's response in a reduced basis, spin-polarised): 8.3 min on 16 vCPUs (Intel Xeon).", "phonopy, phonon spectrum and thermal properties from given force constants (12 atoms): 15 s on 4 vCPUs (Intel Xeon).", "phonopy, phonon density of states from given force constants (12 atoms): 7 s on 4 vCPUs (Intel Xeon).", "phonopy, phonon dispersion from given force constants (12 atoms): 2 s on 4 vCPUs (Intel Xeon).", "Together these used 75 vCPU-hours."]}}